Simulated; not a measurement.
{"formula": "CaRhBi", "space_group": "Pnma", "property": "optical response and colour of a metal", "method": {"name": "r²SCAN", "program": "dft", "known_error": "In our tests on 21 metals, its reflectance near 633 nm missed the measured one by 4 percentage points in the median, but by 19 to 28 in copper, TiN and AuAl₂, and in an earlier test by 38 in VN."}, "notes": ["The spectrum is that of independent particles, without local fields or spin–orbit coupling. The free electrons' damping isn't calculated, but taken as 0.1 eV. The transitions between bands are smeared by 0.1 eV, and their lifetimes, which would smooth peaks and dips, are left out.", "A reflectance is a flat surface's at normal incidence, and the colour is that of its mirror reflection in daylight. They and ε are means over polarisations. The film is free-standing and has that mean ε, and the sunlight is AM1.5G. The sphere is far smaller than the wavelength, and a value for a range is a mean over photon energy. The dip is the lowest clear local minimum from 390 to 750 nm, and its place is only rough.", "The lowest plasmon is taken as the first energy at which ε₁ rises through zero with an ε₂ under 2, or under 5 if that zero is sharp. The strongest peak of energy loss can lie far higher. Over 8 eV ε₁ often grazes zero, so the plasmon can be many eV wide, and another zero could have counted. Its energy hasn't been tested against measurement."], "values": {"unscreened_plasma_energy_of_free_electrons_eV": 3.49, "least_unscreened_plasma_energy_over_polarisations_eV": 3.06, "polarisation_of_plasmon_and_onset": "along b", "lowest_plasmon_eV": 12.73, "interband_onset_eV": null, "reflectance_percent": {"450 nm": 38, "550 nm": 36, "633 nm": 39, "650 nm": 41}, "permittivity_at_633_nm": {"ε1": 1.1, "ε2": 8.0}, "dip_in_reflectance": {"wavelength_nm": 590, "reflectance_percent": 34}, "interband_ε2": {"0.5 eV": 65, "0.75 eV": 36, "1 eV": 23, "1.25 eV": 15, "1.5 eV": 9.8, "2 eV": 7.9, "3 eV": 9.5, "5 eV": 7.1}, "colour_CIELAB": {"L*": 66, "a*": 2, "b*": -3, "C*": 4}, "sunlight_absorbed_by_an_opaque_piece_percent": 48, "daylight_through_a_10_nm_film_percent": 44, "width_of_hyperbolic_range_eV": 0.0, "absorption_of_a_small_sphere_in_water_um2_per_um3": {"400 to 700 nm": 21, "700 to 1350 nm": 9.4}, "mean_interband_ε2_from_800_to_2500_nm": 26}, "structure": {"cell": {"a": 7.41, "b": 4.711, "c": 7.948}, "sites": [["Ca", "4c", 0.0148, 0.25, 0.1987], ["Rh", "4c", 0.3052, 0.25, 0.9133], ["Bi", "4c", 0.1873, 0.25, 0.5876]], "relaxed_in": "r²SCAN", "starting_structure": "a calculated one, made by putting other elements into a structure from the Materials Project or the Crystallography Open Database and relaxing it with the learned potential PET-OMat"}, "ground_state": {"method": "r²SCAN", "program": "dft", "energy_above_hull_meV_per_atom": 21, "magnetic_order": "none"}, "notes_on_the_results": {"notes": ["The free electrons' plasma energy is 3.49 eV (3.1 along a, 3.8 along b and 3.5 along c). The plasmon is given for light polarised along b, where the crystal conducts best. That polarisation's ε₁ first rises through zero at 2.04 eV, but with an ε₂ of 4.6 that is too damped to count as a plasmon. With such a loss a zero counts only if its width is under a fifth of its energy, and this one's width is 0.42 eV. The lowest zero that is sharp, or has little loss, is the plasmon at 12.73 eV.", "Up to 8 eV, the mean ε₂ of the transitions between bands has a local peak of 9.9 at 2.9 eV. For light polarised along b, the ε₂ of the transitions between bands is already over 1 at 0.3 eV, the lowest energy that is looked at, so no onset is given. A clear window, in which it stays under 1 just above the plasmon, is looked for only where the plasmon lies under 5 eV.", "At 633 nm, by axis, ε is 4.9 + 12i along a, −1.8 + 4.8i along b and 0.19 + 7.0i along c. Depending on the polarisation, it reflects 40% along a, 41% along b and 36% along c, a contrast of 5 points.", "Between 0.5 and 5 eV, a small sphere of it in water absorbs with its most prominent peak at 1.92 eV, where its cross-section for each volume is 25 μm² per μm³ and ε is −2.5 + 5.1i for the polarisation that absorbs most. By 5 eV that cross-section has risen further, to 53. The sphere's plasmon needs ε₁ near −3.5 and a small ε₂.", "From 0.98 eV to 2.04 eV, ε₁ is negative for one polarisation and positive for another, and that is the widest of several such stretches. But to count as hyperbolic it has to be larger in size than ε₂ in both, and no such range is 0.05 eV wide. Within that stretch it comes nearest at 1.95 eV, where ε is 4.8 + 12i along a, −2.0 + 4.9i along b and 0.09 + 7.0i along c."]}, "run_times": {"this_property": ["r²SCAN single point with independent-particle optics (12 atoms, 224 k-points, 112-point k-mesh for the optics, 204 bands, k·p interpolation between the k-points): 3.1 min on 4 vCPUs (AMD EPYC)."]}}